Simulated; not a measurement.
{"formula": "Rb2SrI2Cl2", "space_group": "I4/mmm", "property": "band gap", "method": {"name": "HSE06, without phonons or spin–orbit coupling, but for the values that name the coupling", "program": "dft"}, "notes": ["The change that spin–orbit coupling makes to the gap is from HSE06 made self-consistent with it."], "values": {"band_gap_eV": 4.95, "gap_type": "direct", "valence_top_at": "Γ", "conduction_bottom_at": "Γ", "least_direct_gap_eV": 4.95, "band_gap_with_spin_orbit_eV": 4.62, "least_direct_gap_with_spin_orbit_eV": 4.62}, "structure": {"cell": {"a": 5.556, "c": 18.566}, "sites": [["Rb", "4e", 0, 0, 0.3681], ["Sr", "2a", 0, 0, 0], ["I", "4e", 0, 0, 0.1735], ["Cl", "4c", 0, 0.5, 0]], "relaxed_in": "r²SCAN+rVV10", "starting_structure": "a calculated one from the Alexandria database"}, "ground_state": {"method": "r²SCAN+rVV10", "program": "dft", "energy_above_hull_meV_per_atom": 45, "band_gap_eV": 4.48, "band_gap_with_spin_orbit_eV": 4.18, "magnetic_order": "none"}, "notes_on_the_results": {"on_the_method": {"known_error": "In our tests on ten ionic halides to which it gave 4 to 6 eV, HSE06 was 1.1 to 2.6 eV narrower than the measured band gap."}}, "run_times": {"this_property": ["HSE06 single point with band energies (7 atoms, 25 k-points, bands at 4 k-points): 12 s on 16 vCPUs (Intel Xeon).", "HSE06 single point (7 atoms, 3×3×3 k-mesh): 5 s on 16 vCPUs (AMD EPYC).", "HSE06+SOC single point (7 atoms, 3×3×3 k-mesh): 41 s on 16 vCPUs (Intel Xeon).", "Together these used 15 vCPU-minutes."]}}